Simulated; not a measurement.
{"formula": "Li4Al3Ge3O12I", "space_group": "P-43n", "property": "phonon spectrum", "method": {"name": "harmonic phonons by finite displacements in r²SCAN", "program": "The DFT code for the forces and phonopy 4.13 for the interpolation, with our own scripts for the force constants and sums", "known_error": "In our tests of r²SCAN on insulators without moments, the highest optical frequency at Γ, without any longitudinal shift, was typically 1.3% from the measured one (91 crystals) and the entropy at 298 K 1.2% (62), with nine in ten within about 6 and 4%, but one soft polar mode was 30% too low."}, "notes": ["The force constants are from frozen waves at 4 distinct wavevectors, on a superlattice that is at least 17 Å across.", "The LO–TO splitting is from Born charges and ε∞ found by perturbation theory with r²SCAN.", "The sums over the modes are given whether or not the crystal survives to each temperature, and leave out anharmonicity and thermal expansion.", "An instability between the calculated wavevectors could be missed, as could a weak one to a uniform strain.", "The Debye temperature is that of a Debye spectrum with the same mean frequency, and can lie far from the usual one, which rests on the sound waves.", "The dispersion's lines are in the reciprocal axes of the conventional cell, and run from Γ up to the wave that doubles the primitive cell. A point with * is interpolated, which is least sure for the lowest branches, and can make a real mode imaginary. At ζ = 0 the longitudinal modes have their shift for that direction. Only the lowest and the highest modes are listed, and … stands for the rest.", "The values leave out spin–orbit coupling.", "The remaining notes are on the crystal's structure and ground state.", "The gap in r²SCAN is typically 20 to 30% too narrow, by our tests.", "With spin–orbit coupling a gap in r²SCAN is usually too narrow, so it needn't be nearer the real one than the gap without."], "caution": "The crystal's structure or ground state is in some doubt; see the notes after the results.", "values": {"has_imaginary_modes": false, "highest_frequency_cm-1": 920, "optical_frequencies_at_gamma_cm-1": [54, 54, 54, 63, 63, 63, 109, 109, 109, 123, 123, 123, 132, 149, 149, 149, 150, 150, 150, 151, 151, 167, 167, 167, 169, 169, 169, 207, 207, 207, 231, 231, 231, 247, 248, 248, 248, 249, 249, 266, 268, 268, 268, 268, 268, 268, 280, 280, 280, 292, 292, 292, 308, 308, 308, 318, 318, 318, 324, 324, 326, 341, 341, 354, 354, 354, 363, 363, 363, 381, 394, 394, 410, 410, 410, 414, 414, 414, 424, 424, 424, 432, 432, 432, 470, 470, 470, 521, 536, 536, 536, 540, 540, 589, 589, 608, 608, 608, 618, 618, 618, 649, 649, 649, 652, 674, 674, 674, 675, 675, 675, 796, 817, 817, 817, 822, 822, 822, 835, 835, 835, 836, 836, 836, 862, 870, 870, 880, 880, 880, 909, 909, 919, 919, 919], "frequencies_at_zone_boundary_cm-1": {"M": [49, 49, 54, 54, 55, 55, 62, 62, 83, 86, 88, 93, 112, 112, 130, 130, 132, 134, 150, 150, 151, 151, 156, 156, 169, 173, 173, 181, 183, 183, 213, 224, 225, 227, 227, 229, 230, 233, 250, 250, 251, 258, 261, 264, 266, 266, 270, 273, 274, 274, 278, 285, 288, 288, 292, 296, 310, 314, 315, 315, 319, 319, 331, 331, 336, 344, 346, 359, 359, 360, 360, 380, 380, 380, 401, 403, 407, 407, 420, 420, 420, 421, 427, 430, 430, 444, 466, 466, 467, 473, 525, 532, 532, 534, 536, 544, 581, 600, 601, 601, 601, 625, 632, 632, 633, 638, 651, 651, 653, 656, 682, 682, 703, 703, 807, 808, 811, 811, 818, 820, 833, 833, 836, 836, 838, 838, 865, 868, 875, 875, 877, 880, 902, 904, 916, 918, 920, 920], "X": [51, 51, 51, 51, 56, 56, 77, 77, 80, 80, 95, 95, 105, 105, 127, 127, 131, 131, 143, 143, 156, 156, 160, 160, 162, 162, 183, 183, 183, 183, 226, 226, 226, 226, 229, 229, 234, 234, 239, 239, 252, 252, 260, 260, 261, 261, 265, 265, 281, 281, 282, 282, 285, 285, 304, 304, 315, 315, 316, 316, 319, 319, 327, 327, 347, 347, 349, 349, 364, 364, 366, 366, 396, 396, 404, 404, 410, 410, 414, 414, 415, 415, 427, 427, 433, 433, 454, 454, 477, 477, 528, 528, 538, 538, 540, 540, 592, 592, 601, 601, 612, 612, 623, 623, 641, 641, 653, 653, 675, 675, 679, 679, 686, 686, 804, 804, 818, 818, 820, 820, 835, 835, 836, 836, 836, 836, 865, 865, 875, 875, 880, 880, 906, 906, 917, 917, 918, 918], "R": [54, 54, 54, 54, 54, 54, 85, 85, 85, 85, 85, 85, 105, 105, 105, 105, 146, 146, 146, 146, 146, 146, 156, 156, 156, 156, 171, 171, 208, 208, 228, 228, 228, 228, 228, 228, 243, 243, 243, 243, 243, 243, 270, 270, 270, 270, 270, 270, 270, 270, 288, 288, 288, 288, 288, 288, 319, 319, 319, 319, 327, 327, 327, 327, 327, 327, 353, 353, 353, 353, 353, 353, 381, 381, 413, 413, 413, 413, 413, 413, 425, 425, 425, 425, 460, 460, 460, 460, 460, 460, 532, 532, 532, 532, 532, 532, 600, 600, 600, 600, 600, 600, 648, 648, 648, 648, 648, 648, 651, 651, 651, 651, 722, 722, 812, 812, 812, 812, 812, 812, 831, 831, 838, 838, 838, 838, 873, 873, 873, 873, 873, 873, 913, 913, 913, 913, 913, 913]}, "dispersion_cm-1": {"(ζ, 0, 0)": {"ζ = 0": [0, 0, 0, 54, 54, 54, 63, 63, 65, 109, 109, 109, 123, 123, 123, 132, 149, 149, 149, 150, 150, 150, 151, 151, 167, 167, 167, 169, 169, 169, 207, 207, 207, "…", 870, 870, 880, 880, 880, 907, 909, 909, 919, 919, 919], "ζ = 1/4*": [32, 32, 46, 54, 54, 54, 65, 66, 66, 99, 99, 105, 115, 125, 125, 131, 136, 138, 138, 148, 153, 155, "…", 906, 908, 913, 919, 919, 919], "ζ = 1/2": [51, 51, 51, 51, 56, 56, 77, 77, 80, 80, 95, 95, 105, 105, 127, 127, 131, 131, 143, 143, 156, 156, 160, 160, 162, 162, 183, 183, 183, 183, "…", 875, 875, 880, 880, 906, 906, 917, 917, 918, 918]}, "(ζ, ζ, 0)": {"ζ = 0": [0, 0, 0, 54, 54, 54, 63, 63, 65, 109, 109, 109, 123, 123, 123, 132, 149, 149, 149, 150, 150, 150, 151, 151, 167, 167, 167, 169, 169, 169, 207, 207, 207, "…", 870, 870, 880, 880, 880, 907, 909, 909, 919, 919, 919], "ζ = 1/4*": [32, 42, 51, 54, 55, 56, 63, 69, 82, 91, 95, 96, 109, 119, 127, "…", 908, 912, 918, 919, 920], "ζ = 1/2": [49, 49, 54, 54, 55, 55, 62, 62, 83, 86, 88, 93, 112, 112, 130, 130, 132, 134, 150, 150, "…", 902, 904, 916, 918, 920, 920]}, "(ζ, ζ, ζ)": {"ζ = 0": [0, 0, 0, 54, 54, 54, 63, 63, 65, 109, 109, 109, 123, 123, 123, 132, 149, 149, 149, 150, 150, 150, 151, 151, 167, 167, 167, 169, 169, 169, 207, 207, 207, "…", 870, 870, 880, 880, 880, 907, 909, 909, 919, 919, 919], "ζ = 1/4*": [43, 43, 52, 52, 56, 56, 66, 66, 88, 88, 93, 99, 105, 119, 119, 124, 124, 145, 145, 149, 156, 156, 158, 158, "…", 880, 907, 910, 910, 917, 917, 920], "ζ = 1/2": [54, 54, 54, 54, 54, 54, 85, 85, 85, 85, 85, 85, 105, 105, 105, 105, 146, 146, 146, 146, 146, 146, 156, 156, 156, 156, 171, 171, 208, 208, 228, 228, 228, 228, 228, 228, 243, 243, 243, 243, 243, 243, 270, 270, 270, 270, 270, 270, 270, 270, 288, 288, 288, 288, 288, 288, 319, 319, 319, 319, 327, 327, 327, 327, 327, 327, 353, 353, 353, 353, 353, 353, "…", 812, 812, 812, 812, 812, 812, 831, 831, 838, 838, 838, 838, 873, 873, 873, 873, 873, 873, 913, 913, 913, 913, 913, 913]}}, "density_of_states": {"bin_width_cm-1": 50, "percent_of_modes": [1, 7, 6, 8, 7, 11, 9, 6, 9, 3, 4, 2, 6, 4, 1, 0, 9, 4, 4]}, "mean_frequency_cm-1": 425, "mean_frequency_by_element_cm-1": {"Li": 349, "Al": 486, "Ge": 303, "O": 496, "I": 58}, "debye_temperature_of_the_mean_frequency_K": 815, "widest_gap_cm-1": 74, "branch_groups": [{"branches": 90, "range_cm-1": [0, 477], "kinetic_energy_percent": {"O": 41, "Li": 26, "Ge": 16, "Al": 10}}, {"branches": 6, "range_cm-1": [521, 544], "kinetic_energy_percent": {"O": 85}}, {"branches": 18, "range_cm-1": [581, 722], "kinetic_energy_percent": {"O": 55, "Al": 32, "Ge": 12}}, {"branches": 6, "range_cm-1": [796, 822], "kinetic_energy_percent": {"O": 80, "Al": 14}}, {"branches": 6, "range_cm-1": [831, 838], "kinetic_energy_percent": {"O": 81, "Al": 13}}, {"branches": 6, "range_cm-1": [862, 881], "kinetic_energy_percent": {"O": 91}}, {"branches": 6, "range_cm-1": [902, 920], "kinetic_energy_percent": {"O": 79, "Al": 18}}], "zero_point_energy_meV_per_atom": 79.0, "vibrational_free_energy_meV_per_atom": {"50 K": 79, "100 K": 77, "200 K": 69, "298 K": 54, "600 K": -25, "1000 K": -183}, "vibrational_entropy_J_per_K_mol_atoms": {"50 K": 1.5, "100 K": 4.6, "200 K": 11.5, "298 K": 17.7, "600 K": 31.8, "1000 K": 43.7}, "isochoric_heat_capacity_J_per_K_mol_atoms": {"50 K": 2.7, "100 K": 6.8, "200 K": 13.4, "298 K": 17.5, "600 K": 22.4, "1000 K": 23.9}, "isochoric_specific_heat_at_298_K_J_per_g_K": 0.622, "mean_on_site_force_constant_N_per_m": {"Li": 53, "Al": 469, "Ge": 632, "O": 302, "I": 30}, "rms_displacement_along_one_axis_at_298_K_Å": {"Li": 0.125, "Al": 0.08, "Ge": 0.077, "O": 0.096, "I": 0.141}, "rms_displacement_along_one_axis_at_0_K_Å": {"Li": 0.088, "Al": 0.045, "Ge": 0.037, "O": 0.058, "I": 0.049}}, "structure": {"cell": {"a": 8.725}, "sites": [["Li", "8e", 0.1897, 0.1897, 0.1897], ["Al", "6c", 0.25, 0.5, 0], ["Ge", "6d", 0.25, 0, 0.5], ["O", "24i", 0.0926, 0.3602, 0.6404], ["I", "2a", 0, 0, 0]], "relaxed_in": "r²SCAN", "starting_structure": "a calculated one from the Materials Project"}, "ground_state": {"method": "r²SCAN", "program": "dft", "energy_above_hull_meV_per_atom": 0, "magnetic_order": "none"}, "notes_on_the_results": {"notes": ["The optical frequencies at Γ are without the shift of the longitudinal modes, which takes none above the highest.", "The zone's boundary is listed only where a wave doubles the cell. The softest mode there has 84% of its kinetic energy on I. I moves furthest.", "The remaining notes are on the crystal's structure and ground state.", "The competing phase LiI in space group P6_3mc has its ions in tetrahedra, and isn't the usual form, which is rock salt.", "The ground state's band edges weren't searched for again with spin–orbit coupling, so its gap with that may be too wide."]}, "run_times": {"this_property": ["r²SCAN single point (46 atoms, 16 k-points): 30 s on 4 vCPUs (AMD EPYC).", "r²SCAN single point, 56 runs: from 13 s (46 atoms, 16 k-points) to 34 s (92 atoms, 8 k-points) on 16 vCPUs (AMD EPYC), summing to 22 min.", "r²SCAN DFPT permittivity and Born charges with their ground state (46 atoms, 3×3×3 k-mesh, further k-points of its own for the field's response): 27 s on 16 vCPUs (AMD EPYC).", "phonopy, phonon spectrum and thermal properties from given force constants (46 atoms): 5 s on 4 vCPUs (AMD EPYC).", "phonopy, phonon density of states from given force constants (46 atoms): 3 s on 4 vCPUs (AMD EPYC).", "phonopy, phonon dispersion from given force constants (46 atoms): 3 s on 4 vCPUs (AMD EPYC).", "Together these used 5.9 vCPU-hours."]}}